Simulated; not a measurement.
{"material": "amorphous SiO₂/largely crystalline HfO₂ with an oxide layer of 75% Nb and 25% Te", "family": "dipole layers between amorphous silica and largely crystalline hafnia", "design": {"dopant": "Te", "codopant": "Nb", "share": 75}, "added_cations_1e14_per_cm2": {"Nb": 5.44, "Te": 1.81}, "method": "Learned potentials made this structure. NEP89 quenched the two films, and PET-MAD relaxed them, and then, with every mass set to 25 u, melted the middle of the stack at 5000 K, held it at 3200 K for 4.5 ps, cooled it to 1400 K in 9 ps and then to 100 K, and relaxed it. r²SCAN at 500 eV (PAW, Γ point, dipole correction) then relaxed it for up to 12 steps, towards 0.12 eV/Å. Atoms tagged 0 stayed where the potentials put them, and those tagged 2 moved as one body. The undoped stacks' and crystalline oxides' values were calculated beforehand in the DFT code, with the same PAW files. A threshold shift is the vacuum step of a blank, which is the same stack with a layer of HfO₂, less this stack's.", "check_against_measurements": "This method missed its check: for six elements, differences between mean shifts were 0.32 V off, where 0.25 was allowed and predicting no change gives 0.44. That supports a large change's direction, and not its size. The other quantities are unchecked. No measured shift was compared for Nb. No measured shift was compared for Te.", "limits": "There is no silicon channel, gate metal or fixed charge, and the layer was put at the interface by hand. The potentials have no explicit long-range electrostatics. PET-MAD's energies favour large dipoles more than r²SCAN's do, so it probably exaggerates differences between layers. The slab's free faces can set its gap. The melt's height is fixed by an assumed volume for each oxide, which the added thickness mostly repeats.", "note": "This is one small glass. Its step scatters from glass to glass by 0.6 to 1.2 V, depending on the layer, so only the mean of many is a prediction. A state's shares are as the DFT code divides it among the atoms, and another division would give other shares.", "zero_of_the_shifts": "The blank only adds HfO₂ to HfO₂, which should shift nothing, yet its vacuum step lies 0.26 ± 0.05 V from that of the stack with no layer, for an unknown cause. So the zero of these shifts is unsure by about that much, and those from the blank were mostly more negative than the measured ones.", "threshold_shift_of_all_cells_V": {"mean": -0.487, "standard_error": 0.064, "cells": 126, "mean_from_the_stack_with_no_layer": -0.21}, "r2SCAN": {"vacuum_step_hafnia_less_silica_eV": -1.151, "slab_gap_eV": 3.021, "highest_filled_state_shares": {"O": 0.95, "Si": 0.0, "Hf": 0.04, "Nb": 0.01, "Te": 0.0}, "lowest_empty_state_shares": {"O": 0.3, "Si": 0.0, "Hf": 0.03, "Nb": 0.67, "Te": 0.0}, "threshold_shift_V": -0.078, "largest_force_left_eV_per_angstrom": 0.1, "dopants": {"Nb": {"effective_coordination_number": 5.3, "oxygen_bond_angstrom": 1.972, "share_of_its_oxygens_on_Si": 0.0, "share_of_its_oxygens_on_Hf": 0.73}, "Te": {"effective_coordination_number": 3.43, "oxygen_bond_angstrom": 1.93, "share_of_its_oxygens_on_Si": 0.43, "share_of_its_oxygens_on_Hf": 0.29}}, "Si_O_Si_bridges": 46, "oxygens_on_one_Si": 4, "O_O_bonds": 0}, "structure_from_the_learned_potentials": {"cell_angstrom": [10.5, 10.5, 30.0], "elements": "O Si O O Si Si O O O O O Si O Si O Si O O Si O O O O Si Si O Si O Si O Si O O O Si Si O O Si O O O Si O Si O Si Si Si O O O Si Si O O O Si O O O O O O O Si O O O O O O O O O Hf Hf O O O O O O O O Hf O O O O O O O Hf O O O O O O Hf Hf O O O O Hf O Hf Hf O O O Hf Hf O O O O Hf O O O Hf O Hf O O O Hf Hf Hf O Hf O Hf O Hf Hf Hf Hf O O Hf O O O O O O O O Nb O O O Nb O O O Nb O Nb O Nb Te O Te O O Nb", "tags": "100000110010011000101101101111001010101110010001001100001110001000001010212211122222122112221212211112211111122111121221112122222222221111221111111111111111111111111111111", "positions_angstrom": [[8.411, 9.466, 9.684], [5.124, 1.172, 6.289], [5.323, 3.706, 8.627], [8.865, 1.651, 5.992], [7.66, 2.62, 6.511], [10.136, 1.412, 6.962], [7.872, 1.458, 12.513], [3.826, 0.495, 10.44], [8.237, 4.099, 6.258], [4.528, 6.225, 8.633], [10.407, 8.626, 12.329], [8.641, 9.618, 8.119], [7.549, 8.554, 5.267], [3.961, 0.256, 12.062], [2.264, 3.145, 12.426], [0.167, 6.698, 8.653], [8.772, 8.165, 7.417], [3.753, 8.69, 9.094], [2.886, 9.992, 9.543], [9.89, 0.076, 7.84], [1.229, 2.829, 10.068], [5.191, 1.177, 12.609], [0.75, 8.021, 7.857], [9.551, 7.522, 11.565], [1.564, 1.848, 13.143], [2.434, 0.303, 8.153], [7.224, 8.822, 10.576], [7.984, 7.908, 11.638], [2.092, 3.865, 10.977], [3.336, 4.347, 10.077], [5.025, 7.752, 8.677], [9.002, 6.321, 5.448], [6.315, 1.963, 10.367], [10.246, 2.674, 7.99], [9.326, 1.975, 12.018], [6.013, 2.256, 8.824], [0.152, 1.257, 12.548], [3.163, 4.462, 7.23], [10.188, 2.915, 9.568], [3.892, 9.175, 12.433], [6.481, 10.018, 11.304], [3.552, 1.296, 5.909], [1.809, 5.321, 6.927], [2.637, 0.73, 12.798], [9.44, 5.14, 6.477], [1.423, 5.681, 8.48], [2.34, 0.419, 6.543], [10.043, 4.779, 11.602], [8.935, 7.883, 5.808], [7.305, 10.165, 7.394], [1.76, 9.448, 10.622], [9.555, 3.525, 12.508], [4.047, 4.688, 8.622], [1.264, 8.144, 6.308], [5.156, 1.198, 7.927], [0.493, 4.634, 6.207], [6.214, 7.908, 9.743], [6.52, 1.078, 11.699], [9.314, 1.828, 10.393], [9.471, 5.82, 7.954], [0.996, 1.225, 6.137], [10.416, 8.448, 5.404], [9.455, 6.078, 12.321], [2.024, 6.709, 6.061], [6.22, 2.295, 5.799], [6.49, 9.203, 6.346], [7.465, 2.416, 8.115], [5.609, 8.139, 7.202], [10.167, 7.183, 10.093], [2.268, 9.375, 6.02], [9.588, 4.35, 10.084], [5.518, 10.246, 5.611], [4.453, 5.064, 24.683], [3.056, 1.546, 20.766], [6.938, 10.313, 22.915], [8.413, 3.313, 24.302], [1.491, 4.917, 19.308], [5.707, 8.371, 21.04], [0.367, 4.814, 17.353], [1.688, 3.31, 22.916], [4.456, 8.562, 24.679], [6.935, 3.314, 22.92], [9.66, 3.322, 22.715], [4.456, 1.563, 24.68], [7.799, 6.552, 19.099], [5.823, 5.064, 23.21], [4.413, 10.315, 22.722], [5.044, 5.145, 16.905], [3.106, 0.391, 16.309], [1.688, 6.81, 22.919], [2.013, 1.558, 24.73], [9.708, 1.565, 24.668], [8.265, 1.73, 20.743], [0.574, 5.06, 23.201], [0.295, 8.378, 21.073], [7.267, 8.564, 24.731], [2.013, 5.058, 24.731], [0.285, 1.59, 21.101], [2.973, 5.11, 20.716], [5.575, 1.666, 20.987], [1.476, 1.532, 19.383], [0.578, 8.559, 23.199], [4.409, 6.815, 22.724], [5.421, 5.075, 21.154], [9.615, 6.949, 15.601], [7.931, 4.355, 16.713], [6.829, 1.84, 19.237], [2.643, 6.645, 18.64], [0.631, 6.807, 16.825], [0.578, 1.559, 23.198], [7.268, 1.562, 24.73], [5.711, 3.656, 18.982], [3.095, 8.527, 20.612], [9.175, 10.366, 20.694], [4.246, 3.392, 20.523], [2.013, 8.561, 24.73], [7.995, 8.996, 17.757], [6.937, 6.813, 22.92], [1.69, 10.311, 22.913], [1.421, 8.693, 19.349], [4.993, 1.107, 18.538], [6.931, 6.776, 16.716], [9.706, 5.065, 24.676], [9.304, 3.44, 20.756], [9.708, 8.562, 24.671], [8.414, 6.811, 24.303], [4.408, 3.318, 22.725], [9.661, 6.814, 22.714], [7.266, 5.063, 24.733], [3.158, 3.309, 24.309], [8.414, 10.312, 24.3], [5.825, 1.562, 23.208], [9.664, 10.314, 22.714], [3.16, 10.309, 24.306], [8.338, 8.369, 20.705], [9.608, 3.138, 17.481], [2.659, 10.347, 18.947], [4.211, 6.723, 20.637], [3.16, 6.809, 24.309], [5.826, 8.564, 23.208], [4.204, 10.404, 20.418], [0.342, 5.122, 20.998], [0.106, 6.844, 19.004], [1.136, 0.214, 15.808], [0.56, 1.66, 17.357], [0.09, 10.288, 19.319], [7.287, 10.288, 19.739], [1.538, 9.375, 14.255], [2.444, 6.368, 16.047], [5.326, 6.725, 18.889], [5.157, 9.241, 18.801], [8.172, 3.628, 18.991], [4.593, 10.297, 17.147], [8.397, 5.225, 21.12], [0.124, 3.246, 19.252], [4.422, 8.343, 16.565], [7.972, 10.236, 16.437], [1.107, 8.71, 17.264], [2.657, 3.297, 19.027], [8.098, 1.461, 17.528], [3.961, 6.65, 17.128], [1.134, 5.102, 11.431], [6.794, 5.091, 17.977], [9.596, 0.029, 15.665], [9.358, 6.716, 20.598], [7.793, 6.982, 15.073], [1.323, 1.88, 14.723], [1.918, 8.585, 12.539], [6.066, 0.223, 16.113], [7.571, 8.829, 14.992], [6.781, 8.338, 19.368]]}, "structure_after_r2SCAN": {"cell_angstrom": [10.5, 10.5, 30.0], "elements": "O Si O O Si Si O O O O O Si O Si O Si O O Si O O O O Si Si O Si O Si O Si O O O Si Si O O Si O O O Si O Si O Si Si Si O O O Si Si O O O Si O O O O O O O Si O O O O O O O O O Hf Hf O O O O O O O O Hf O O O O O O O Hf O O O O O O Hf Hf O O O O Hf O Hf Hf O O O Hf Hf O O O O Hf O O O Hf O Hf O O O Hf Hf Hf O Hf O Hf O Hf Hf Hf Hf O O Hf O O O O O O O O Nb O O O Nb O O O Nb O Nb O Nb Te O Te O O Nb", "tags": "100000110010011000101101101111001010101110010001001100001110001000001010212211122222122112221212211112211111122111121221112122222222221111221111111111111111111111111111111", "positions_angstrom": [[8.434, 9.46, 9.68], [5.124, 1.172, 6.289], [5.323, 3.706, 8.627], [8.865, 1.651, 5.992], [7.66, 2.62, 6.511], [10.136, 1.412, 6.962], [7.881, 1.44, 12.51], [3.842, 0.528, 10.375], [8.237, 4.099, 6.258], [4.528, 6.225, 8.633], [10.615, 8.501, 12.338], [8.641, 9.618, 8.119], [7.549, 8.554, 5.267], [4.0, 0.183, 11.972], [2.335, 3.014, 12.431], [0.167, 6.698, 8.653], [8.772, 8.165, 7.417], [3.753, 8.69, 9.094], [2.906, 10.005, 9.506], [9.89, 0.076, 7.84], [1.274, 2.784, 10.064], [5.186, 1.121, 12.584], [0.75, 8.021, 7.857], [9.623, 7.517, 11.585], [1.644, 1.708, 13.15], [2.434, 0.303, 8.153], [7.26, 8.802, 10.575], [8.068, 7.937, 11.646], [2.14, 3.788, 11.003], [3.35, 4.337, 10.088], [5.025, 7.752, 8.677], [9.002, 6.321, 5.448], [6.326, 1.965, 10.368], [10.246, 2.674, 7.99], [9.344, 1.957, 12.044], [6.013, 2.256, 8.824], [0.15, 1.264, 12.653], [3.163, 4.462, 7.23], [10.231, 2.882, 9.575], [4.018, 9.074, 12.171], [6.516, 10.012, 11.279], [3.552, 1.296, 5.909], [1.809, 5.321, 6.927], [2.626, 0.545, 12.694], [9.44, 5.14, 6.477], [1.423, 5.681, 8.48], [2.34, 0.419, 6.543], [10.073, 4.742, 11.607], [8.935, 7.883, 5.808], [7.305, 10.165, 7.394], [1.779, 9.448, 10.563], [9.534, 3.515, 12.517], [4.047, 4.688, 8.622], [1.264, 8.144, 6.308], [5.156, 1.198, 7.927], [0.493, 4.634, 6.207], [6.227, 7.902, 9.745], [6.534, 1.064, 11.691], [9.377, 1.795, 10.422], [9.471, 5.82, 7.954], [0.996, 1.225, 6.137], [10.416, 8.448, 5.404], [9.49, 6.054, 12.307], [2.024, 6.709, 6.061], [6.22, 2.295, 5.799], [6.49, 9.203, 6.346], [7.465, 2.416, 8.115], [5.609, 8.139, 7.202], [10.198, 7.161, 10.101], [2.268, 9.375, 6.02], [9.645, 4.323, 10.084], [5.518, 10.246, 5.611], [5.277, 4.336, 24.449], [3.864, 0.79, 20.548], [7.762, 9.585, 22.681], [9.237, 2.585, 24.068], [2.285, 4.182, 19.055], [6.54, 7.651, 20.789], [1.18, 4.083, 17.104], [2.512, 2.582, 22.682], [5.279, 7.834, 24.445], [7.759, 2.586, 22.685], [10.484, 2.594, 22.481], [5.28, 0.835, 24.446], [8.58, 5.82, 18.931], [6.647, 4.336, 22.976], [5.237, 9.587, 22.488], [5.833, 4.428, 16.641], [3.805, -0.227, 16.057], [2.512, 6.082, 22.684], [2.837, 0.83, 24.496], [10.532, 0.837, 24.434], [9.069, 1.017, 20.496], [1.398, 4.332, 22.967], [1.126, 7.613, 20.842], [8.091, 7.836, 24.496], [2.836, 4.33, 24.497], [1.086, 0.879, 20.877], [3.8, 4.424, 20.41], [6.383, 0.944, 20.757], [2.267, 0.803, 19.185], [1.401, 7.831, 22.965], [5.233, 6.087, 22.49], [6.249, 4.335, 20.919], [10.341, 6.216, 15.483], [8.701, 3.772, 16.495], [7.628, 1.11, 18.993], [3.331, 5.892, 18.243], [1.47, 6.094, 16.587], [1.402, 0.831, 22.964], [8.092, 0.834, 24.495], [6.479, 2.922, 18.745], [3.92, 7.768, 20.315], [9.962, 9.653, 20.473], [5.04, 2.66, 20.299], [2.837, 7.833, 24.496], [8.868, 8.298, 17.588], [7.761, 6.085, 22.686], [2.514, 9.583, 22.679], [2.219, 7.963, 19.095], [5.769, 0.365, 18.344], [7.636, 6.189, 16.664], [10.53, 4.338, 24.441], [10.096, 2.739, 20.524], [10.532, 7.834, 24.436], [9.238, 6.083, 24.069], [5.232, 2.59, 22.49], [10.484, 6.086, 22.48], [8.09, 4.335, 24.499], [3.982, 2.581, 24.074], [9.238, 9.584, 24.066], [6.649, 0.834, 22.974], [10.488, 9.586, 22.48], [3.984, 9.581, 24.072], [9.152, 7.665, 20.473], [10.401, 2.467, 17.232], [3.475, 9.621, 18.686], [5.061, 6.0, 20.43], [3.984, 6.081, 24.074], [6.65, 7.836, 22.974], [5.036, 9.68, 20.162], [1.166, 4.397, 20.761], [0.868, 6.114, 18.766], [1.821, -0.278, 15.599], [1.308, 0.924, 17.236], [0.899, 9.551, 19.131], [8.068, 9.574, 19.512], [2.034, 8.913, 14.037], [3.253, 5.664, 15.699], [6.081, 5.974, 18.649], [5.967, 8.498, 18.516], [8.95, 2.928, 18.748], [5.277, 9.6, 16.911], [9.219, 4.509, 20.918], [0.908, 2.539, 19.014], [5.101, 7.681, 16.325], [8.712, 9.495, 16.234], [1.867, 7.996, 17.035], [3.446, 2.546, 18.825], [8.831, 0.759, 17.28], [4.732, 5.926, 16.819], [1.176, 5.007, 11.502], [7.542, 4.384, 17.815], [10.323, -0.666, 15.506], [10.173, 6.013, 20.376], [8.508, 6.213, 15.013], [1.583, 1.58, 14.751], [2.125, 8.333, 12.24], [6.784, -0.517, 15.933], [8.335, 8.063, 14.837], [7.584, 7.624, 19.079]]}, "run_times": ["melt and quench of 2 cells with the learned potential PET-MAD, 64 runs (171 atoms): 3,088 to 7,959 s each on 4 vCPUs (AMD EPYC, Intel Xeon).", "r²SCAN relaxation, 128 runs (171 atoms): 127 to 1,144 s each on 16 vCPUs (AMD EPYC, Intel Xeon).", "HSE06 single point, 4 runs (171 atoms): 452 to 833 s each on 16 vCPUs (AMD EPYC, Intel Xeon)."]}